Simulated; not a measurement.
{"formula": "La2ZrSe5", "space_group": "Pnma", "property": "spin–orbit splittings at the band edges", "method": {"name": "r²SCAN with spin–orbit coupling", "program": "dft", "known_error": "In our tests on 11 semiconductors with no atom heavier than tellurium, r²SCAN's split-off energies were typically 5% under the measured ones (in Carrier and Wei, arXiv:cond-mat/0403409), while its gaps are usually too narrow, and its spin splittings have had only one test against measurement (Sakano et al., arXiv:1205.3005)."}, "notes": ["The bands, and so the gap, were made self-consistent with spin–orbit coupling, with no atom moved.", "The crystal has an inversion, which with time reversal keeps every level twofold, so no band's spins are split."], "caution": "Some of these results are doubtful; see the notes after them.", "structure": {"cell": {"a": 11.999, "b": 8.558, "c": 7.734}, "sites": [["La", "8d", 0.1724, 0.0001, 0.0568], ["Zr", "4c", 0.0099, 0.25, 0.5756], ["Se", "4c", 0.0048, 0.25, 0.9445], ["Se", "4c", 0.1913, 0.25, 0.3572], ["Se", "4c", 0.2908, 0.25, 0.8388], ["Se", "8d", 0.0747, 0.5366, 0.6771]], "relaxed_in": "r²SCAN+rVV10", "starting_structure": "a calculated one from the Materials Project"}, "values": {"r²SCAN_gap_without_the_coupling_eV": 1.1, "r²SCAN_gap_with_the_coupling_eV": 1.02, "valence_top_at": "Γ", "conduction_bottom_at": "Γ", "valence_spin_splitting_meV": 0, "valence_spin_splitting_coefficient_α_eV_Å": 0, "conduction_spin_splitting_meV": 0, "conduction_spin_splitting_coefficient_α_eV_Å": 0}, "ground_state": {"method": "r²SCAN+rVV10", "program": "dft", "energy_above_hull_meV_per_atom": 0, "magnetic_order": "none"}, "notes_on_the_results": {"notes": ["Without the coupling, the valence edge at Γ has three levels within 412 meV. With it, the second pair of levels there lies 272 meV lower than the first, and the third 612 meV lower. The closest fit to one threefold level has a split-off energy of 385 meV. That doesn't count as a value, since levels so far apart may be unrelated, and fit by chance.", "Without the coupling, the conduction edge isn't a threefold level that lies clear of the other bands, so it gets no split-off energy.", "The remaining notes are on the crystal's structure and ground state.", "At its size, the gap in r²SCAN+rVV10 is typically 20 to 40% too narrow, by our tests, and can be under half the real one."]}, "run_times": {"this_property": ["r²SCAN single point (32 atoms, 18 k-points): 44 s on 4 vCPUs (AMD EPYC).", "r²SCAN single point (32 atoms, 72 k-points): 23 s on 16 vCPUs (AMD EPYC).", "r²SCAN single point with band energies, 2 runs (32 atoms, 18 k-points): 13 s (bands at 4 k-points) and 42 s (bands at 47 k-points) on 16 vCPUs (AMD EPYC).", "r²SCAN+SOC single point with band energies (32 atoms, 18 k-points, with a search for the band edges over many further k-points): 72 s on 16 vCPUs (AMD EPYC).", "Together these used 43 vCPU-minutes."]}}